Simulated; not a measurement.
{"material": "amorphous Ti₀.₇Mg₀.₃O₁.₇ on Ge", "family": "amorphous insulators on silicon, germanium and other cubic channels", "design": {"channel": "Ge", "host": "Ti", "guest": "Mg", "share": 0.3, "nitrogen": 0}, "what": "one cell of amorphous Ti₀.₇Mg₀.₃O₁.₇", "formula": "Mg12Ti28O68", "method": "Quenched from the melt with the learned potential PET-MAD, which also gave the vibrations, and relaxed with its cell in r²SCAN (our DFT code). The gap with vibrations is from one snapshot, so its difference from the gap at rest is noisy. A gap is at Γ. It passes over one filled level for every 20 anions, and up to as many empty ones that are spread over fewer than ten atoms. The number of empty levels that are passed over is 2 in r²SCAN, 2 in HSE06, and in dielectric-dependent PBE0 2 at rest and 1 in the snapshot. So those four gaps may not all end on the same level. With 1 empty level passed over in each, and the same filled ones, the gaps would be 3.35, 4.59, 5.09 and 4.91 eV. Our DFT code is version 0.2.0, and VASP is version 6.6.1, in our patched build r10. PET-MAD gives forces in two ways, as the gradient of its energy and by a quicker direct prediction, which needn't agree with it. This cell was quenched with the gradient, and the glasses in the method's own check against measurements with the direct forces. The optical permittivity is from r²SCAN in VASP.", "check_against_measurements": {"summary": "This method failed its check, against internal photoemission from one group on 12 channels and photoemission from seven groups on silicon. Between channels, a change in the insulator's conduction edge over the channel's valence edge was 0.68 eV off (root mean square), where 0.5 was allowed and predicting no change gives 0.70. A change of insulator was 0.69 eV off for electrons, against 0.64, and 0.87 for holes, against 0.92. Without silica, both were about twice as far off as predicting no change. Against internal photoemission, the conduction edges of insulators other than silica lay 0.5 eV too low on silicon, on average, and 0.5 eV too high on germanium. Barriers for holes were 0.7 eV too high on average, and Al₂O₃'s and HfO₂'s on silicon 0.9 to 2.3 eV too high. Nine of the alloy channels weren't compared, SiGe among them. The channel's gap, which the barrier for electrons subtracts, is unchecked, as are the density, the permittivity and the bonds.", "properties": {}}, "caveats": ["By our own rule, a cell is partly crystallised if its cations' strongest Bragg peak is over half a perfect crystal's. Glassy ones have 0.15 to 0.4 of it, and some lie between.", "The hybrid's gaps of these glasses can miss those of real films by about 2 eV either way. Silica's is 9.9 eV against a measured 8.9 (Afanas'ev and Stesmans, 2000)."], "quench_ps": 15.0, "partly_crystallised": false, "density_g_cm3": 3.441, "optical_permittivity_zz": 4.485, "gap_ev": {"r2scan": 3.47, "hse06": 4.722, "dielectric_dependent_pbe0": 5.226, "dielectric_dependent_pbe0_with_vibrations": 4.912}, "cations": {"Mg": {"anions_around": 4.917, "median_bond_angstrom": 2.032}, "Ti": {"anions_around": 5.643, "median_bond_angstrom": 1.943}}, "largest_force_left_ev_angstrom": 0.023, "structure_from_learned_potential": {"lattice_angstrom": [[10.951, 0.0, 0.0], [0.0, 10.951, 0.0], [0.0, 0.0, 10.951]], "sites_fractional": [["O", 0.3128, 0.3953, 0.0683], ["Mg", 0.3793, 0.2429, 0.1485], ["O", 0.8911, 0.3852, 0.4502], ["O", 0.3609, 0.1799, 0.9577], ["Ti", 0.9075, 0.3579, 0.1676], ["Mg", 0.9266, 0.5648, 0.4299], ["O", 0.607, 0.1081, 0.9885], ["O", 0.8041, 0.2082, 0.1252], ["Mg", 0.5401, 0.9658, 0.1541], ["O", 0.4192, 0.6068, 0.3303], ["O", 0.5785, 0.7712, 0.4312], ["Ti", 0.6208, 0.4678, 0.1959], ["Ti", 0.7141, 0.2234, 0.9874], ["O", 0.9614, 0.5041, 0.2503], ["O", 0.9744, 0.1059, 0.6064], ["O", 0.5026, 0.9461, 0.7293], ["Ti", 0.0151, 0.8749, 0.3405], ["Ti", 0.8939, 0.9584, 0.585], ["O", 0.2613, 0.2182, 0.2911], ["O", 0.0954, 0.8138, 0.1865], ["O", 0.6112, 0.3699, 0.0512], ["O", 0.0704, 0.1996, 0.419], ["O", 0.7522, 0.3919, 0.2571], ["O", 0.2983, 0.9744, 0.8489], ["O", 0.4621, 0.3962, 0.2466], ["Ti", 0.9456, 0.8578, 0.0926], ["Ti", 0.9541, 0.2721, 0.5588], ["O", 0.5213, 0.0497, 0.4984], ["O", 0.8656, 0.8214, 0.2332], ["O", 0.5143, 0.8751, 0.001], ["O", 0.5414, 0.6023, 0.8706], ["O", 0.8994, 0.9322, 0.7532], ["O", 0.8429, 0.1789, 0.875], ["Ti", 0.7198, 0.3445, 0.4399], ["Ti", 0.7632, 0.3817, 0.7174], ["Ti", 0.1162, 0.1221, 0.247], ["O", 0.1554, 0.98, 0.3509], ["O", 0.2831, 0.7927, 0.0157], ["O", 0.5498, 0.2827, 0.4597], ["O", 0.1891, 0.8341, 0.6902], ["Ti", 0.4403, 0.4458, 0.422], ["O", 0.6131, 0.4959, 0.388], ["Ti", 0.6457, 0.6218, 0.5186], ["Ti", 0.3308, 0.5128, 0.1838], ["O", 0.3612, 0.7304, 0.8108], ["O", 0.7861, 0.6726, 0.4586], ["O", 0.7434, 0.1912, 0.3696], ["O", 0.8878, 0.9737, 0.4041], ["Ti", 0.3334, 0.9287, 0.6787], ["Mg", 0.9579, 0.5667, 0.9207], ["O", 0.0721, 0.9176, 0.9447], ["Ti", 0.4373, 0.1803, 0.5744], ["Ti", 0.5752, 0.8673, 0.5991], ["Mg", 0.7436, 0.8399, 0.3729], ["O", 0.7739, 0.2573, 0.5966], ["O", 0.3415, 0.317, 0.5132], ["Ti", 0.1387, 0.7223, 0.5573], ["Ti", 0.4408, 0.7333, 0.9704], ["O", 0.0383, 0.2597, 0.1868], ["Ti", 0.0428, 0.6405, 0.1956], ["O", 0.0289, 0.7004, 0.3685], ["O", 0.4034, 0.8401, 0.5545], ["Ti", 0.4085, 0.7639, 0.3852], ["Ti", 0.2218, 0.0858, 0.9502], ["O", 0.4263, 0.6141, 0.0895], ["O", 0.9878, 0.0162, 0.1941], ["O", 0.4929, 0.1291, 0.2277], ["Ti", 0.5896, 0.1138, 0.3576], ["Mg", 0.4838, 0.0282, 0.8875], ["O", 0.2385, 0.5914, 0.6498], ["O", 0.115, 0.3586, 0.5722], ["Mg", 0.4533, 0.3116, 0.8663], ["O", 0.6011, 0.7138, 0.6576], ["O", 0.9506, 0.6862, 0.0571], ["O", 0.6812, 0.5834, 0.0913], ["Ti", 0.109, 0.4855, 0.682], ["Mg", 0.9873, 0.2997, 0.8798], ["Ti", 0.4109, 0.587, 0.7265], ["Mg", 0.2543, 0.8872, 0.1726], ["Mg", 0.2285, 0.5056, 0.9482], ["Ti", 0.2053, 0.3169, 0.4142], ["O", 0.1124, 0.6633, 0.8721], ["O", 0.221, 0.0576, 0.1166], ["O", 0.914, 0.4061, 0.0131], ["O", 0.4646, 0.5378, 0.5678], ["Mg", 0.1296, 0.0495, 0.5164], ["O", 0.0173, 0.5963, 0.5942], ["O", 0.7312, 0.9191, 0.563], ["Ti", 0.1864, 0.8039, 0.8751], ["O", 0.4089, 0.8638, 0.2563], ["O", 0.8436, 0.9529, 0.9987], ["O", 0.4743, 0.2021, 0.724], ["O", 0.2435, 0.7378, 0.4384], ["Mg", 0.8261, 0.0736, 0.2524], ["O", 0.667, 0.9803, 0.2811], ["O", 0.0337, 0.8688, 0.5309], ["O", 0.7965, 0.528, 0.8374], ["O", 0.2547, 0.4595, 0.3484], ["Ti", 0.6629, 0.5116, 0.9379], ["O", 0.3605, 0.4596, 0.8127], ["O", 0.7067, 0.476, 0.5972], ["Ti", 0.9342, 0.026, 0.8812], ["O", 0.0983, 0.4398, 0.846], ["O", 0.1776, 0.5755, 0.1269], ["O", 0.6458, 0.3485, 0.8384], ["O", 0.9366, 0.364, 0.7094], ["O", 0.2901, 0.0708, 0.5977], ["O", 0.0818, 0.1488, 0.8882]]}, "structure_after_r2scan": {"lattice_angstrom": [[11.373, 0.06, 0.064], [0.06, 10.773, -0.198], [0.064, -0.198, 10.718]], "sites_fractional": [["O", 0.326, 0.399, 0.0515], ["Mg", 0.3812, 0.2399, 0.1537], ["O", 0.8935, 0.3876, 0.4471], ["O", 0.3565, 0.169, 0.9681], ["Ti", 0.8987, 0.353, 0.1645], ["Mg", 0.9323, 0.5685, 0.4387], ["O", 0.614, 0.0975, 0.9861], ["O", 0.8039, 0.2024, 0.123], ["Mg", 0.5394, 0.9555, 0.1581], ["O", 0.42, 0.603, 0.3398], ["O", 0.5866, 0.7742, 0.4314], ["Ti", 0.6183, 0.4656, 0.1968], ["Ti", 0.717, 0.2133, 0.9807], ["O", 0.959, 0.5051, 0.2461], ["O", 0.9761, 0.114, 0.6103], ["O", 0.4976, 0.9662, 0.7294], ["Ti", 0.0168, 0.8778, 0.3422], ["Ti", 0.8929, 0.9685, 0.585], ["O", 0.2521, 0.2243, 0.2836], ["O", 0.0979, 0.8092, 0.1876], ["O", 0.6142, 0.3602, 0.055], ["O", 0.0747, 0.2058, 0.422], ["O", 0.7535, 0.3993, 0.2576], ["O", 0.2976, 0.9673, 0.8516], ["O", 0.4598, 0.3941, 0.246], ["Ti", 0.9563, 0.85, 0.0901], ["Ti", 0.9602, 0.2817, 0.5577], ["O", 0.5249, 0.0526, 0.5015], ["O", 0.8781, 0.8044, 0.2306], ["O", 0.5062, 0.8703, 0.9989], ["O", 0.5126, 0.5642, 0.8682], ["O", 0.9131, 0.9188, 0.7467], ["O", 0.8505, 0.1624, 0.8724], ["Ti", 0.7229, 0.3493, 0.4379], ["Ti", 0.7649, 0.3789, 0.7137], ["Ti", 0.111, 0.128, 0.2497], ["O", 0.1518, 0.9842, 0.351], ["O", 0.2806, 0.7863, 0.016], ["O", 0.5528, 0.2875, 0.4636], ["O", 0.197, 0.8414, 0.6803], ["Ti", 0.4489, 0.4442, 0.4272], ["O", 0.6114, 0.4973, 0.3885], ["Ti", 0.655, 0.63, 0.5245], ["Ti", 0.335, 0.5135, 0.1869], ["O", 0.3679, 0.7336, 0.8037], ["O", 0.7918, 0.6755, 0.4602], ["O", 0.7391, 0.1914, 0.3624], ["O", 0.8817, 0.9665, 0.4034], ["Ti", 0.3392, 0.9343, 0.6754], ["Mg", 0.9332, 0.5514, 0.9147], ["O", 0.0797, 0.9111, 0.9417], ["Ti", 0.4384, 0.1894, 0.5785], ["Ti", 0.5831, 0.8819, 0.6006], ["Mg", 0.7491, 0.834, 0.3657], ["O", 0.78, 0.2557, 0.587], ["O", 0.346, 0.3206, 0.5089], ["Ti", 0.1435, 0.7293, 0.5415], ["Ti", 0.4316, 0.7287, 0.9708], ["O", 0.0303, 0.257, 0.1789], ["Ti", 0.0452, 0.635, 0.1961], ["O", 0.0397, 0.6975, 0.3767], ["O", 0.4155, 0.8345, 0.5594], ["Ti", 0.4159, 0.767, 0.3886], ["Ti", 0.2162, 0.0789, 0.9555], ["O", 0.4231, 0.6211, 0.1016], ["O", 0.9863, 0.0119, 0.1995], ["O", 0.4932, 0.1257, 0.2321], ["Ti", 0.593, 0.1131, 0.3586], ["Mg", 0.4776, 0.0299, 0.8998], ["O", 0.2484, 0.6025, 0.6224], ["O", 0.1165, 0.3682, 0.5828], ["Mg", 0.3968, 0.3266, 0.8833], ["O", 0.6235, 0.7332, 0.6623], ["O", 0.9712, 0.6757, 0.0436], ["O", 0.6638, 0.5832, 0.0898], ["Ti", 0.1271, 0.5062, 0.6986], ["Mg", 0.9831, 0.2912, 0.8756], ["Ti", 0.3889, 0.5796, 0.7202], ["Mg", 0.2521, 0.8834, 0.1911], ["Mg", 0.2068, 0.5099, 0.9564], ["Ti", 0.207, 0.3266, 0.4204], ["O", 0.1377, 0.654, 0.8416], ["O", 0.2125, 0.0478, 0.1198], ["O", 0.8934, 0.3968, 0.0073], ["O", 0.4759, 0.5395, 0.5772], ["Mg", 0.1332, 0.052, 0.525], ["O", 0.0305, 0.6032, 0.6037], ["O", 0.7319, 0.9415, 0.575], ["Ti", 0.1952, 0.8038, 0.8667], ["O", 0.4119, 0.8647, 0.2578], ["O", 0.856, 0.942, 0.9979], ["O", 0.4601, 0.235, 0.7303], ["O", 0.2505, 0.7608, 0.4251], ["Mg", 0.8226, 0.0667, 0.2453], ["O", 0.6695, 0.9739, 0.2766], ["O", 0.0379, 0.88, 0.5284], ["O", 0.7752, 0.5363, 0.8379], ["O", 0.2509, 0.4653, 0.3507], ["Ti", 0.6485, 0.4987, 0.9339], ["O", 0.3052, 0.4596, 0.7965], ["O", 0.7097, 0.4769, 0.5914], ["Ti", 0.9425, 0.0169, 0.8791], ["O", 0.0779, 0.4428, 0.8581], ["O", 0.1823, 0.5693, 0.1348], ["O", 0.6665, 0.3318, 0.8402], ["O", 0.9274, 0.3652, 0.7147], ["O", 0.2957, 0.0769, 0.596], ["O", 0.084, 0.1445, 0.8896]]}, "run_times": ["r²SCAN and HSE06 on the channel's crystal in our DFT code (8 atoms): 44 s on 16 vCPUs (Intel Xeon).", "melt and quench of the insulator on the channel with PET-MAD, 10 runs (239 atoms): 618 to 2,309 s each on 16 vCPUs (AMD EPYC, Intel Xeon).", "r²SCAN relaxation of the stack in our DFT code, 10 runs (239 atoms): 233 to 560 s each on 16 vCPUs (AMD EPYC, Intel Xeon).", "melt, quench and vibrations of the glass with PET-MAD, on its energy's gradient, 6 runs (108 atoms): 3,245 to 3,509 s each on 4 vCPUs (AMD EPYC).", "r²SCAN relaxation of the glass in our DFT code, 6 runs (108 atoms): 197 to 455 s each on 16 vCPUs (AMD EPYC).", "levels of the glass in our DFT code, once with HSE06 and twice with dielectric-dependent PBE0, 6 runs (108 atoms): 265 to 633 s each on 16 vCPUs (AMD EPYC, Intel Xeon)."]}